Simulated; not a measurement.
{"material": "amorphous SiO₂/largely crystalline HfO₂ with an oxide layer of 50% Ga and 50% Sc, at 3.6×10¹⁴ cations/cm²", "family": "thinner and thicker dipole layers between amorphous silica and largely crystalline hafnia", "design": {"dopant": "Sc", "codopant": "Ga", "share": 50, "cations": 4}, "added_cations_1e14_per_cm2": {"Ga": 1.81, "Sc": 1.81}, "method": "Learned potentials made this structure. NEP89 quenched the two films, and PET-MAD relaxed them, and then, with every mass set to 25 u, melted the middle of the stack at 5000 K, held it at 3200 K for 4.5 ps, cooled it to 1400 K in 9 ps and then to 100 K, and relaxed it. r²SCAN at 500 eV (PAW, Γ point, dipole correction) then relaxed it for up to 12 steps, towards 0.12 eV/Å. Atoms tagged 0 stayed where the potentials put them, and those tagged 2 moved as one body. The undoped stacks' and crystalline oxides' values were calculated beforehand in the DFT code, with the same PAW files. A threshold shift is the vacuum step of a blank, which is the same stack with a layer of HfO₂, less this stack's. The blank's layer has as many cations as this one. What HSE06 adds to the blank is taken from a blank with eight. No cell was tested for whether bonds still join the silica to the hafnia.", "check_against_measurements": "At this dose the method failed its check. With La, Al and Y, mean shifts from the blank were 0.165 V off, where predicting no shift gives 0.166, though the three came out in the measured order. From the stack with no layer, which wasn't the check's zero, they were 0.05 V off. The measured values were interpolated or scaled from other doses, and the other elements and quantities are unchecked at this one. No measured shift was compared for Ga. Measured with Sc alone, in other stacks: −0.05 V for a whole film of its oxide, with fixed charge taken out (Adachi et al., ECS Transactions 11(4), 157, 2007).", "limits": "There is no silicon channel, gate metal or fixed charge, and the layer was put at the interface by hand. The potentials have no explicit long-range electrostatics. PET-MAD's energies favour large dipoles more than r²SCAN's do, so it probably exaggerates differences between layers. The slab's free faces can set its gap. The melt's height is fixed by an assumed volume for each oxide, which the added thickness mostly repeats.", "note": "This is one small glass. Its step scatters from glass to glass by 0.6 to 1.2 V, depending on the layer, so only the mean of many is a prediction. A state's shares are as the DFT code divides it among the atoms, and another division would give other shares.", "zero_of_the_shifts": "The blank only adds HfO₂ to HfO₂, which should shift nothing, yet its vacuum step lies 0.21 ± 0.05 V from that of the stack with no layer, for an unknown cause. So the zero of these shifts is unsure by about that much, and those from the blank were mostly more negative than the measured ones. This layer's mean shift is negative from the blank and positive from the stack with no layer, so the calculation doesn't show which way it moves a threshold.", "threshold_shift_of_all_cells_V": {"mean": -0.055, "standard_error": 0.077, "cells": 127, "mean_from_the_stack_with_no_layer": 0.153}, "r2SCAN": {"vacuum_step_hafnia_less_silica_eV": -1.831, "slab_gap_eV": 3.59, "highest_filled_state_shares": {"O": 0.94, "Si": 0.01, "Hf": 0.01, "Sc": 0.01, "Ga": 0.02}, "lowest_empty_state_shares": {"O": 0.38, "Si": 0.0, "Hf": 0.62, "Sc": 0.0, "Ga": 0.0}, "threshold_shift_V": 0.402, "largest_force_left_eV_per_angstrom": 0.969, "dopants": {"Ga": {"effective_coordination_number": 4.79, "oxygen_bond_angstrom": 1.931, "share_of_its_oxygens_on_Si": 0.3, "share_of_its_oxygens_on_Hf": 0.8}, "Sc": {"effective_coordination_number": 4.81, "oxygen_bond_angstrom": 2.072, "share_of_its_oxygens_on_Si": 0.2, "share_of_its_oxygens_on_Hf": 0.8}}, "Si_O_Si_bridges": 45, "oxygens_on_one_Si": 6, "O_O_bonds": 0}, "structure_from_the_learned_potentials": {"cell_angstrom": [10.5, 10.5, 27.0], "elements": "O O O O O Si Si O O O O O O O Si O O Si O O O Si Si Si Si O O Si O O O Si O Si O O O O O O O Si O O O Si O Si O O Si Si O O Si O Si O O Si Si O O O Si O Si O O Si O Si O O O O Hf Hf O Hf Hf O O O O O O O O Hf O O Hf Hf O Hf O Hf Hf O O O Hf O Hf Hf O Hf O Hf O O O O Hf O Hf Hf O Hf O Hf O Hf O O O O O O O O O O O O O O O Hf Hf Hf O O Sc Ga O Ga O O O O O Sc", "tags": "0001000011000001111000010111010011111001001001101011111011010011100111102112122122111112222121222111112112221121221212221112111222121122212121121111111111", "positions_angstrom": [[8.595, 2.858, 5.018], [7.49, 2.323, 7.328], [4.572, 2.184, 7.612], [4.207, 6.85, 12.616], [8.938, 7.068, 8.269], [7.246, 3.088, 5.919], [4.482, 1.883, 6.023], [7.182, 4.684, 6.201], [10.341, 4.778, 16.203], [3.943, 0.308, 9.55], [0.291, 10.341, 7.682], [3.583, 8.041, 5.566], [9.866, 8.601, 5.976], [5.073, 6.066, 6.13], [10.054, 2.414, 5.62], [9.915, 4.631, 11.341], [1.823, 4.68, 11.619], [4.489, 1.777, 9.223], [3.471, 2.674, 10.178], [5.875, 2.416, 5.339], [7.478, 7.368, 6.168], [3.532, 6.531, 6.17], [8.811, 2.454, 8.25], [4.147, 8.34, 11.978], [6.568, 6.095, 6.704], [8.81, 3.813, 9.084], [1.673, 9.443, 10.088], [4.609, 2.448, 13.269], [2.935, 6.519, 7.69], [3.471, 5.103, 9.76], [10.207, 0.818, 5.282], [3.209, 9.513, 6.153], [4.085, 3.864, 12.395], [0.409, 8.834, 10.934], [2.745, 6.027, 14.904], [3.539, 1.314, 13.594], [9.04, 1.163, 9.198], [2.65, 5.409, 5.356], [6.499, 6.269, 8.325], [6.001, 1.846, 9.826], [4.184, 0.282, 5.778], [2.167, 3.931, 5.897], [0.918, 5.579, 9.312], [8.343, 9.506, 7.795], [10.048, 2.59, 7.23], [7.635, 6.876, 9.332], [5.794, 1.764, 12.448], [9.527, 10.202, 8.692], [7.801, 5.723, 10.477], [0.786, 3.398, 5.194], [3.224, 4.066, 10.991], [2.661, 10.43, 13.895], [9.742, 9.124, 9.848], [3.865, 8.294, 10.339], [0.672, 5.63, 10.906], [2.064, 4.099, 7.532], [3.141, 9.416, 9.397], [3.065, 9.329, 12.729], [1.741, 9.798, 5.558], [8.488, 4.27, 10.581], [8.673, 8.107, 7.0], [3.147, 9.31, 7.756], [0.563, 7.202, 11.273], [7.526, 0.164, 11.388], [7.106, 9.032, 11.586], [3.262, 2.797, 5.492], [2.335, 5.307, 8.602], [7.172, 8.202, 10.152], [7.749, 3.026, 11.3], [6.825, 1.651, 11.224], [8.004, 8.299, 12.691], [0.245, 10.005, 6.092], [4.151, 2.884, 21.916], [4.974, 5.068, 16.223], [5.154, 3.348, 14.49], [1.709, 2.883, 21.976], [9.296, 0.943, 17.84], [2.859, 4.632, 21.55], [9.359, 8.132, 19.962], [9.705, 0.325, 13.653], [0.27, 6.382, 20.452], [9.4, 9.888, 21.912], [8.064, 6.527, 18.098], [2.879, 6.747, 17.622], [0.552, 8.138, 16.351], [6.334, 6.281, 14.466], [1.145, 0.445, 13.946], [9.399, 2.887, 21.914], [6.958, 2.885, 21.969], [2.858, 1.132, 21.549], [6.638, 1.135, 20.151], [5.328, 6.445, 18.34], [8.105, 4.634, 21.543], [1.386, 6.206, 16.338], [1.709, 9.881, 21.975], [0.272, 2.884, 20.446], [9.361, 1.141, 19.958], [1.054, 2.857, 16.315], [4.088, 1.007, 17.79], [8.126, 9.684, 17.715], [10.195, 2.878, 18.165], [7.683, 1.615, 16.906], [2.858, 8.131, 21.552], [2.614, 1.821, 16.867], [4.472, 5.497, 14.108], [5.52, 6.385, 20.442], [6.634, 4.635, 20.152], [8.105, 8.134, 21.544], [0.07, 9.796, 18.338], [3.914, 4.878, 17.877], [4.111, 1.135, 19.964], [2.83, 9.795, 17.898], [6.958, 6.385, 21.967], [4.151, 9.887, 21.921], [9.401, 8.06, 17.674], [4.11, 8.139, 19.965], [4.192, 8.287, 17.849], [8.108, 1.135, 21.541], [1.387, 1.134, 20.16], [0.274, 9.882, 20.445], [5.618, 8.291, 16.39], [9.185, 4.79, 17.831], [0.139, 0.866, 16.316], [5.521, 2.884, 20.443], [7.509, 4.442, 16.751], [0.094, 6.345, 18.271], [8.226, 7.599, 15.836], [1.385, 4.635, 20.164], [1.711, 6.382, 21.982], [4.154, 6.385, 21.918], [5.333, 0.982, 16.187], [6.959, 9.885, 21.97], [5.383, 9.93, 18.373], [1.23, 3.378, 14.489], [9.356, 4.64, 19.959], [4.107, 4.638, 19.962], [9.4, 6.384, 21.923], [9.333, 2.183, 13.387], [1.386, 8.129, 20.163], [6.828, 10.08, 16.238], [5.52, 9.885, 20.446], [6.639, 6.412, 16.584], [2.836, 9.749, 15.356], [6.636, 8.136, 20.153], [10.12, 3.986, 13.547], [1.421, 9.865, 16.621], [5.024, 2.97, 18.136], [8.061, 7.016, 13.993], [10.4, 9.628, 12.202], [8.105, 10.281, 14.787], [5.579, 9.095, 12.11], [9.199, 5.662, 13.77], [2.142, 4.377, 17.216], [6.187, 2.941, 16.334]]}, "structure_after_r2SCAN": {"cell_angstrom": [10.5, 10.5, 27.0], "elements": "O O O O O Si Si O O O O O O O Si O O Si O O O Si Si Si Si O O Si O O O Si O Si O O O O O O O Si O O O Si O Si O O Si Si O O Si O Si O O Si Si O O O Si O Si O O Si O Si O O O O Hf Hf O Hf Hf O O O O O O O O Hf O O Hf Hf O Hf O Hf Hf O O O Hf O Hf Hf O Hf O Hf O O O O Hf O Hf Hf O Hf O Hf O Hf O O O O O O O O O O O O O O O Hf Hf Hf O O Sc Ga O Ga O O O O O Sc", "tags": "0001000011000001111000010111010011111001001001101011111011010011100111102112122122111112222121222111112112221121221212221112111222121122212121121111111111", "positions_angstrom": [[8.595, 2.858, 5.018], [7.49, 2.323, 7.328], [4.572, 2.184, 7.612], [4.683, 6.723, 12.291], [8.938, 7.068, 8.269], [7.246, 3.088, 5.919], [4.482, 1.883, 6.023], [7.182, 4.684, 6.201], [10.965, 4.875, 15.775], [4.164, 0.293, 9.531], [0.291, 10.341, 7.682], [3.583, 8.041, 5.566], [9.866, 8.601, 5.976], [5.073, 6.066, 6.13], [10.054, 2.414, 5.62], [9.999, 4.704, 11.277], [1.881, 4.781, 11.622], [4.524, 1.818, 9.21], [3.393, 2.629, 10.13], [5.875, 2.416, 5.339], [7.478, 7.368, 6.168], [3.532, 6.531, 6.17], [8.811, 2.454, 8.25], [4.49, 8.265, 11.842], [6.568, 6.095, 6.704], [8.826, 3.816, 9.076], [1.854, 9.552, 10.083], [4.761, 2.403, 13.197], [2.935, 6.519, 7.69], [3.496, 5.066, 9.731], [10.207, 0.818, 5.282], [3.209, 9.513, 6.153], [4.181, 3.769, 12.282], [0.602, 9.019, 10.966], [3.364, 6.134, 14.609], [3.818, 1.166, 13.637], [9.044, 1.171, 9.181], [2.65, 5.409, 5.356], [6.499, 6.269, 8.325], [6.027, 2.058, 9.798], [4.184, 0.282, 5.778], [2.167, 3.931, 5.897], [0.954, 5.66, 9.326], [8.343, 9.506, 7.795], [10.048, 2.59, 7.23], [7.65, 6.849, 9.316], [5.914, 1.685, 12.369], [9.527, 10.202, 8.692], [7.825, 5.715, 10.48], [0.786, 3.398, 5.194], [3.243, 4.034, 10.956], [3.281, 10.142, 14.022], [9.852, 9.258, 9.945], [4.064, 8.319, 10.256], [0.696, 5.787, 10.92], [2.064, 4.099, 7.532], [3.293, 9.449, 9.372], [3.413, 9.123, 12.759], [1.741, 9.798, 5.558], [8.578, 4.284, 10.58], [8.673, 8.107, 7.0], [3.147, 9.31, 7.756], [0.719, 7.373, 11.228], [7.601, 0.212, 11.136], [7.349, 9.096, 11.437], [3.262, 2.797, 5.492], [2.335, 5.307, 8.602], [7.234, 8.223, 10.043], [7.856, 3.042, 11.324], [6.917, 1.691, 11.122], [8.438, 8.404, 12.388], [0.245, 10.005, 6.092], [4.771, 3.126, 21.503], [5.628, 5.224, 15.888], [5.457, 3.413, 14.269], [2.329, 3.125, 21.564], [9.757, 1.203, 17.453], [3.479, 4.875, 21.138], [9.979, 8.374, 19.549], [10.335, 0.587, 13.801], [0.89, 6.624, 20.039], [10.02, 10.13, 21.499], [8.675, 6.714, 17.748], [3.454, 6.913, 17.258], [1.214, 8.276, 16.073], [7.014, 6.29, 14.099], [1.735, -0.086, 14.524], [10.019, 3.129, 21.502], [7.578, 3.127, 21.556], [3.478, 1.374, 21.137], [7.259, 1.377, 19.738], [5.928, 6.709, 17.927], [8.725, 4.876, 21.13], [1.965, 6.365, 15.979], [2.329, 10.123, 21.562], [0.892, 3.126, 20.033], [9.981, 1.383, 19.546], [1.623, 2.994, 15.982], [4.578, 1.184, 17.446], [8.734, 9.868, 17.287], [10.793, 3.109, 17.846], [8.024, 1.799, 16.731], [3.478, 8.373, 21.139], [2.826, 1.498, 16.552], [5.056, 5.511, 13.822], [6.14, 6.627, 20.029], [7.254, 4.877, 19.739], [8.725, 8.376, 21.131], [0.683, 10.127, 17.821], [4.509, 5.134, 17.523], [4.731, 1.377, 19.552], [3.402, 9.94, 17.856], [7.578, 6.627, 21.555], [4.772, 10.129, 21.509], [9.985, 8.24, 17.248], [4.73, 8.381, 19.552], [4.735, 8.512, 17.31], [8.728, 1.377, 21.129], [2.007, 1.376, 19.748], [0.894, 10.124, 20.032], [6.334, 8.467, 15.989], [9.796, 4.968, 17.442], [0.18, 1.444, 15.759], [6.141, 3.126, 20.03], [8.119, 4.591, 16.406], [0.706, 6.5, 17.854], [8.965, 7.64, 15.467], [2.005, 4.877, 19.752], [2.331, 6.624, 21.57], [4.774, 6.627, 21.506], [5.756, 1.236, 15.8], [7.579, 10.127, 21.557], [5.973, 10.176, 17.898], [1.986, 3.396, 14.172], [9.976, 4.883, 19.547], [4.727, 4.881, 19.549], [10.02, 6.626, 21.51], [10.035, 2.356, 13.137], [2.007, 8.371, 19.75], [7.259, 10.356, 15.962], [6.14, 10.128, 20.033], [7.282, 6.588, 16.205], [3.848, 9.469, 15.419], [7.256, 8.378, 19.74], [10.819, 4.135, 13.392], [2.087, 10.054, 16.447], [5.498, 3.166, 17.74], [8.745, 7.117, 13.625], [10.883, 9.92, 12.267], [8.505, 10.535, 14.461], [5.868, 9.069, 12.101], [10.138, 6.008, 13.426], [2.824, 4.414, 16.853], [6.674, 3.168, 16.008]]}, "run_times": ["melt and quench of 2 cells with the learned potential PET-MAD, 64 runs (154 atoms): 1,962 to 5,348 s each on 4 vCPUs (AMD EPYC, Intel Xeon).", "r²SCAN relaxation, 128 runs (154 atoms): 89 to 797 s each on 16 vCPUs (AMD EPYC, Intel Xeon).", "HSE06 single point, 4 runs (154 atoms): 390 to 873 s each on 16 vCPUs (AMD EPYC, Intel Xeon)."]}